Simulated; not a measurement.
{"formula": "FePS3", "space_group": "C2/m", "property": "the optical frequencies, with the atoms that move in each", "method": {"name": "lattice dynamics at Γ, starting from the crystal as relaxed in LDA", "program": "our DFT code", "run_in": "LDA", "as_run": ["Our DFT code calculated the vibrations at Γ by perturbation theory in LDA, for the relaxed crystal."], "in_general": "The harmonic frequencies at the zone centre of the primitive cell are calculated in the ground state's own method and magnetic order, for a metal or an insulator. They leave out the longitudinal shift, anharmonicity and the rest of the zone, so they can't show that a crystal is stable. Against 15 or more crystals' measurements, r²SCAN's and HSE06's highest frequency was typically 2 or 3% off, more if soft. Our DFT code gives the force constants, or VASP the forces on displaced atoms, from which our own scripts take them. The scripts impose the crystal's symmetry and the acoustic sum rule, and find the modes.", "caveats": ["An imaginary frequency means that in LDA the crystal would distort along that vibration."]}, "notes": ["Our DFT code calculated the vibrations at Γ by perturbation theory in LDA, for the relaxed crystal."], "caution": "Some of these results are doubtful; see the notes after them.", "values": {"lowest_optical_vibration_at_Γ_in_cm⁻¹": -68, "highest_vibration_at_Γ_without_the_longitudinal_shift_in_cm⁻¹": 476}, "structure": {"cell": {"a": 5.708, "b": 9.856, "c": 5.922, "beta": 109.65}, "sites": [["Fe", "4g", 0, 0.1668, 0], ["P", "4i", 0.4299, 0, 0.8064], ["S", "4i", 0.2145, 0, 0.2369], ["S", "8j", 0.2679, 0.3138, 0.2351]], "relaxed_in": "LDA", "starting_structure": "a measured one from the Crystallography Open Database"}, "notes_on_the_results": {"notes": ["Optical vibrations at Γ in cm⁻¹, each with the element that has the largest share of its kinetic energy: 68i (55% S), 148 (64% Fe), 180 (53% Fe), 197 (76% S), 199 (74% S), 220 (65% S), 231 (62% S), 235 (92% S), 236 (69% S), 238 (64% S), 241 (97% S), 277 (80% S), 288 (92% S), 293 (96% S), 301 (68% S), 311 (59% Fe), 313 (56% Fe), 314 (54% Fe), 318 (56% Fe), 327 (99% S), 328 (89% S), 363 (71% S), 431 (63% P), 435 (61% P), 468 (54% P), 471 (54% P), 476 (89% P).", "An imaginary frequency means that in LDA the crystal would distort along that vibration. Moving the atoms along the vibration at 68i cm⁻¹ would lower the space group to Cm.", "By site, the lowest vibration's kinetic energy is 45% P, 36% S2 and 19% S1.", "With an imaginary vibration, no element's frequency in step with its copies is given, nor the root mean square of all."]}, "run_times": {"this_calculation": ["Our DFT code, LDA DFPT Γ-point phonons with their ground state (10 atoms, 576 k-points): 4.4 min on 16 vCPUs (Intel Xeon)."]}}